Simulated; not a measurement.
{"formula": "La4PdAu", "space_group": "P4/mcc", "property": "magnetic moments under pressure", "method": {"name": "r²SCAN, from cells of slightly less and more volume with the shape and atoms relaxed, at 0 K", "program": "dft", "known_error": "In our tests of r²SCAN on three strongly magnetic metals, the net moment's fall with pressure was within 12% of the measured one in two of them, but three times too small in YFe₂, and in 29 crystals whose d ln m/d ln V was 1 or more, another meta-GGA found no magnetic order in half, and typically differed by a factor of two in the rest."}, "notes": ["The values leave out spin–orbit coupling.", "The remaining notes are on the crystal's structure and ground state.", "r²SCAN can give a metal moments that are too large, or that the real one lacks, and can choose the wrong order."], "values": {"log_moment_slope_with_log_volume": 0.4, "hydrostatic_bulk_modulus_GPa": 47.5}, "structure": {"cell": {"a": 7.399, "c": 6.637}, "sites": [["La", "8m", 0.1713, 0.3211, 0], ["Pd", "2a", 0, 0, 0.25], ["Au", "2c", 0.5, 0.5, 0.25]], "relaxed_in": "r²SCAN", "starting_structure": "a calculated one from the Alexandria database"}, "ground_state": {"method": "r²SCAN", "program": "dft", "energy_above_hull_meV_per_atom": 47, "magnetic_order": "antiferromagnetic"}, "notes_on_the_results": {"notes": ["With 2% less and more volume (steps of 0.02 in ln V), and the shape and atoms relaxed, in the same magnetic order, the pressure changes by +0.98 and −0.92 GPa, which is a bulk modulus of 47.5 GPa. Each 1% of volume changes a by 0.21% and c by 0.58%.", "The integral of the spin density's size, which is 0.38 μB per atom, changes by −0.88% when squeezed and by +0.73% when stretched, so d ln m/d ln V is 0.40."]}, "run_times": {"this_property": ["r²SCAN relaxation in a fixed cell, 5 runs (24 atoms, 128 k-points, spin-polarised): from 4.2 min (2 steps) to 6.2 min (3 steps) on 16 vCPUs (Intel Xeon), summing to 27 min."]}}